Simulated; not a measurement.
{"title": "On amorphous HfO₂ with 6.7 F per nm², AlH(CH₃)₂ hands one H to one Hf atom, and leaves with one of the surface's halogen atoms", "sort": "barrier of a ligand exchange", "process": "A model of a step in thermal atomic layer etching. Materials and reagents are varied systematically, so this pair needn't be a known or workable etch.", "equation": "F* + AlH(CH₃)₂ → H* + AlF(CH₃)₂", "notation": "A star marks what is bound to the surface. Each gas is the one written molecule, though some would condense or form dimers, as those of Al and Ga do strongly.", "surface": "amorphous HfO₂ with 6.7 F per nm². The reacting atom is one of the top Hf atoms, chosen for its bonds to F. It starts with 5 F and 1 O as neighbours, of which 1 F is terminal. Only paths that hand the ligand to that atom were searched. A deeper search found a form 0.21 eV lower in r²SCAN+rVV10, from which no path was sought.", "series": [{"series": "On fluorides and fluorinated surfaces, AlH(CH₃)₂ hands one H to a metal atom, and leaves with one of the surface's halogen atoms", "what_changes": "the surface", "here": "amorphous HfO₂ with 6.7 F per nm²"}, {"series": "On amorphous HfO₂ with 6.7 F per nm², Al(CH₃)₂L hands one L to one Hf atom, and leaves with one of the surface's halogen atoms", "what_changes": "the ligand L", "here": "H"}], "method": {"slab": "The slab was cut from a glass that the learned potential PET-MAD-S 1.6 quenched from the melt, and that r²SCAN+rVV10 relaxed to zero stress. Its lower part is held, and carries three split water molecules. That potential placed the water, and annealed the slab, and r²SCAN+rVV10 then chose among several forms. The top's F atoms took the places of the hydroxyls from four split water molecules. For this record DFT relaxed all but the 49 held atoms of the slab's 97 (Hf₂₈H₆O₅₅F₈), in a periodic cell of 11.05 by 10.82 Å at 92° (1.19 nm²) that is 30 Å high.", "dft": "Plane-wave PAW DFT, with a cutoff of 570 eV (around which the plane waves fade out), the Γ point alone, Gaussian smearing of 0.02 eV and a dipole correction. Each gas is one molecule in a box, at the same cutoff. Structures were converged on r²SCAN+rVV10's own forces, to 0.03 eV/Å unless a doubt says otherwise, by our optimiser, in which a learned potential only chooses the next point. Each energy is then a single point with a search for lower electronic states, magnetic ones included. The values in HSE06-D3(BJ), rev-vdW-DF2, RPBE and ωB97M-V are such single points on r²SCAN+rVV10's structures, and not those methods' own minima or saddles. RPBE has no dispersion term, so can put a state that dispersion binds, as it does a large adsorbed molecule, far too high.", "search": "Paths were searched with the potential PET-MAD (PET-MAD-S 1.6, learned from r²SCAN without spin), with D3(BJ) added. From 11 choices of reacting atoms it relaxed 274 poses with the bonds half made, tried to climb from 55 of them to saddles, and drove the bonds from 20 other starts, and found 25 paths, repeats included. The choices were of these sorts: Al goes to a terminal F of the same Hf atom; Al goes to a bridging F of the same Hf atom; Al goes to a bridging F that isn't bonded to that Hf atom. 5 of the lowest paths were then tried in the DFT run that gave the path that was first chosen. Each saddle has a negative curvature in DFT, and was followed down on both sides. A lower path, or another reaction altogether, may exist. Any barrier between the gas and the path's start wasn't searched for in DFT. Where a path's products lie above its saddle, it was ranked mostly by their energy in the potential. The potential also searched for deeper bound states, from about 30 starts in which the ligand had already passed. By the potential, none was deep enough for its rise to the products to exceed the path's largest.", "zero_point_terms": "They are harmonic, from the vibrations of 17 atoms at and around the reacting bonds, with all the others held.", "warnings": "The optimiser's points go through the program's interface for dynamics, which can warn of a trajectory's energy whenever the search jumps to an unrelated structure. A real change of electronic state at a given structure shows against its single point, and is then listed as a doubt."}, "known_errors": ["This sort missed our check against the temperatures at which chlorosilanes begin to exchange Cl for F on fluoride powders, which tests only an order. Over 14 cases, the path's highest point over the free reagent in r²SCAN+rVV10 put 16 of 22 like pairs (73%) in the measured order, where the mark was 75% and chance gives 50%. No other reagent or sort of surface was tested. Si(CH₃)₄, which doesn't react, lay above SiCl₄ on 5 of the 5 fluorides that have both values, where the mark was 5 of 6. No single step's measured barrier was found.", "A search with twice the effort and another seed led DFT to a highest saddle or a product over 0.1 eV lower in 8 of 28 repeated cases (by up to 1.19 eV), and to another sort of outcome in 3. On bare oxides alone, it found a lower one in 4 of 7. A finer k-mesh changed 14 cases' energies by 0.003 eV on average (0.4% of their mean size), and by at most 0.01.", "Molecules and crystals passed our check of the changes between like cases, against measured or tabulated enthalpies, which include the vibrations that these energies lack. r²SCAN+rVV10's mean errors, with their shares of the enthalpies' mean size, were 0.17 eV (5%) for 19 sublimations of halides, 0.10 eV (9%) for 13 gaseous dimers and adducts, 0.31 eV (33%) for 9 gas reactions that each exchange two to four F for Cl (half of it from InF₃ alone) and 0.33 eV (35%) for 4 reactions that form gaseous acetylacetonates. In the first two groups its values mostly lie above the enthalpies. On r²SCAN+rVV10's structures the four shares were 4, 8, 50 and 52% in HSE06-D3(BJ); 11, 10, 39 and 46% in rev-vdW-DF2; 43, 42, 41 and 53% in RPBE; 4, 5, 35 and 24% in ωB97M-V.", "Energies are electronic ones, extrapolated to no smearing, with no zero-point, thermal or entropy terms and no spin–orbit coupling. They hold for this slab and coverage, and the slab's size wasn't varied for this case."], "doubts": ["This is one patch of 1.2 nm² of one glass, whose sites differ from each other and from other patches'.", "Some of these results are doubtful; see the notes after them."], "reacting_bonds": {"site_and_mechanism": "Al goes to a terminal F of the same Hf atom", "bonds_to_form": ["H99–Hf55", "Al98–F97"], "bonds_to_break": ["Al98–H99"], "bonds_free_to_break_or_stay": ["F97–Hf55"]}, "outcome": "One saddle was found on the path. The step's largest rise is from the adsorbed complex to the products apart. ", "values": [{"quantity": "barrier", "definition": "The energy of the saddle less that of the adsorbed complex. The path itself starts 0.63 eV above the latter, and no barrier between those two was calculated.", "eV": {"r²SCAN+rVV10": 0.93, "HSE06-D3(BJ)": 1.01, "rev-vdW-DF2": 0.89, "RPBE": 0.72, "ωB97M-V": 0.93}, "agreement": "The slab's 4 methods with dispersion span 0.12 eV, or 13% of r²SCAN+rVV10's value.", "zero_point_term_to_add_eV": {"r²SCAN+rVV10": -0.03}}, {"quantity": "saddle's energy from the gas", "definition": "The energy of the saddle less that of the reactants apart. It's negative where the saddle lies below the gas's level.", "eV": {"r²SCAN+rVV10": -1.08, "HSE06-D3(BJ)": -1.11, "rev-vdW-DF2": -0.83, "RPBE": -0.31, "ωB97M-V": -0.98}, "agreement": "The slab's 4 methods with dispersion agree on the sign, and span 0.28 eV, or 26% of r²SCAN+rVV10's value. RPBE, without dispersion, has the same sign as r²SCAN+rVV10.", "zero_point_term_to_add_eV": {"r²SCAN+rVV10": 0.09}}, {"quantity": "reverse barrier", "definition": "The energy of the saddle less that of the path's end.", "eV": {"r²SCAN+rVV10": 0.42, "HSE06-D3(BJ)": 0.44, "rev-vdW-DF2": 0.39, "RPBE": 0.35, "ωB97M-V": 0.47}, "agreement": "The slab's 4 methods with dispersion span 0.08 eV, or 19% of r²SCAN+rVV10's value.", "zero_point_term_to_add_eV": {"r²SCAN+rVV10": 0.0}}, {"quantity": "largest rise", "definition": "Each method's own largest rise from one state to a later one, between the reactants and the products, among the states that it calculated. In r²SCAN+rVV10 it's from the adsorbed complex to the products apart.", "eV": {"r²SCAN+rVV10": 2.26, "HSE06-D3(BJ)": 2.34, "rev-vdW-DF2": 1.96, "RPBE": 1.28, "ωB97M-V": 2.11}, "agreement": "The slab's 4 methods with dispersion span 0.38 eV, or 17% of r²SCAN+rVV10's value.", "zero_point_term_to_add_eV": {"r²SCAN+rVV10": -0.1}}, {"quantity": "adsorption energy", "definition": "The energy of the adsorbed complex less that of the reactants apart. It's negative where the gas binds. That state is a chemically bound adduct, with Al98–F82 formed. Only places near the reacting sites were searched.", "eV": {"r²SCAN+rVV10": -2.01, "HSE06-D3(BJ)": -2.11, "rev-vdW-DF2": -1.72, "RPBE": -1.03, "ωB97M-V": -1.91}, "agreement": "The slab's 4 methods with dispersion agree on the sign, and span 0.39 eV, or 19% of r²SCAN+rVV10's value. RPBE, without dispersion, has the same sign as r²SCAN+rVV10.", "zero_point_term_to_add_eV": {"r²SCAN+rVV10": 0.12}}, {"quantity": "reaction energy", "definition": "The energy of the products apart less that of the reactants apart. It's negative where the step releases energy. The surface after was relaxed from this path's end, and may not be in its lowest form.", "eV": {"r²SCAN+rVV10": 0.25, "HSE06-D3(BJ)": 0.22, "rev-vdW-DF2": 0.24, "RPBE": 0.25, "ωB97M-V": 0.2}, "agreement": "The slab's 4 methods with dispersion agree on the sign, and span 0.05 eV, or 20% of r²SCAN+rVV10's value. RPBE, without dispersion, has the same sign as r²SCAN+rVV10.", "zero_point_term_to_add_eV": {"r²SCAN+rVV10": 0.02}}, {"quantity": "reaction energy before anything leaves", "definition": "The energy of the path's end less that of the reactants apart.", "eV": {"r²SCAN+rVV10": -1.5, "HSE06-D3(BJ)": -1.55, "rev-vdW-DF2": -1.22, "RPBE": -0.66, "ωB97M-V": -1.45}, "agreement": "The slab's 4 methods with dispersion agree on the sign, and span 0.33 eV, or 22% of r²SCAN+rVV10's value. RPBE, without dispersion, has the same sign as r²SCAN+rVV10.", "zero_point_term_to_add_eV": {"r²SCAN+rVV10": 0.08}}, {"quantity": "desorption energy of what leaves", "definition": "The energy of the products apart less that of the path's end. It includes the surface's relaxation afterwards, and no barrier to it was searched for.", "eV": {"r²SCAN+rVV10": 1.75, "HSE06-D3(BJ)": 1.77, "rev-vdW-DF2": 1.46, "RPBE": 0.91, "ωB97M-V": 1.65}, "agreement": "The slab's 4 methods with dispersion agree on the sign, and span 0.31 eV, or 18% of r²SCAN+rVV10's value. RPBE, without dispersion, has the same sign as r²SCAN+rVV10.", "zero_point_term_to_add_eV": {"r²SCAN+rVV10": -0.06}}, {"quantity": "reaction energy once the surface has settled", "definition": "The same equation's energy, with the surface after in the lowest form that a separate search found for the ligand on that atom. It was relaxed by DFT, at a cutoff of 570 eV throughout, and no path to it was calculated. This record's doubts don't cover that form. It counts from the lower form of the starting surface, and not from the path's own. In that form, 1 H lies under the surface, and no way there was calculated. So that state's energy isn't that of binding on top. Any moves count from a rebuilt surface, 0.21 eV below the prepared one in r²SCAN+rVV10, in which the Hf atom has 5 F and 1 O as neighbours. An O and an F beside that atom have traded sites.", "eV": {"r²SCAN+rVV10": 0.27, "rev-vdW-DF2": 0.16, "RPBE": -0.04, "HSE06-D3(BJ)": 0.13, "ωB97M-V": 0.26}, "agreement": "The slab's 4 methods with dispersion agree on the sign, and span 0.14 eV, or 52% of r²SCAN+rVV10's value. RPBE, without dispersion, has the opposite sign to r²SCAN+rVV10."}], "rate_constants": {"about": "log₁₀ of rates in s⁻¹ over one saddle at one site, by harmonic transition-state theory. Each takes its method's energies, and r²SCAN+rVV10's quantum vibrations of the atoms that the zero-point terms cover, with those under 50 cm⁻¹ raised to that. The spread is that of the methods with dispersion. It isn't the whole error, since tunnelling, other paths, anharmonic motion and the other atoms' entropy are left out. None is given where a barrier is too low for the theory, or from a molecule that the method binds by under 3kT. They haven't been checked against measurements, and aren't rates of growth or etching.", "tables": [{"of": "From the adsorbed complex over the saddle. The molecule can desorb instead, so this doesn't rank gases by how readily they react. The products lie above this saddle, so the whole step can be far slower.", "rates": [{"celsius": 150, "log10_per_second": {"r²SCAN+rVV10": 2.0, "HSE06-D3(BJ)": 1.2, "rev-vdW-DF2": 2.6, "RPBE": 4.6, "ωB97M-V": 2.0}, "spread_in_decades": 1.4}, {"celsius": 250, "log10_per_second": {"r²SCAN+rVV10": 4.1, "HSE06-D3(BJ)": 3.4, "rev-vdW-DF2": 4.6, "RPBE": 6.2, "ωB97M-V": 4.1}, "spread_in_decades": 1.2}, {"celsius": 350, "log10_per_second": {"r²SCAN+rVV10": 5.6, "HSE06-D3(BJ)": 5.0, "rev-vdW-DF2": 6.0, "RPBE": 7.3, "ωB97M-V": 5.6}, "spread_in_decades": 1.0}]}, {"of": "Backwards from the path's end over the saddle. The molecule can desorb instead, so this doesn't rank gases by how readily they react.", "rates": [{"celsius": 150, "log10_per_second": {"r²SCAN+rVV10": 7.3, "HSE06-D3(BJ)": 7.0, "rev-vdW-DF2": 7.7, "RPBE": 8.1, "ωB97M-V": 6.7}, "spread_in_decades": 1.0}, {"celsius": 250, "log10_per_second": {"r²SCAN+rVV10": 8.3, "HSE06-D3(BJ)": 8.1, "rev-vdW-DF2": 8.6, "RPBE": 8.9, "ωB97M-V": 7.8}, "spread_in_decades": 0.8}, {"celsius": 350, "log10_per_second": {"r²SCAN+rVV10": 8.9, "HSE06-D3(BJ)": 8.7, "rev-vdW-DF2": 9.2, "RPBE": 9.5, "ωB97M-V": 8.5}, "spread_in_decades": 0.7}]}]}, "notes": ["The potential also found a route to the products apart with no saddle, whose top it puts at +0.1 eV, so the gas may be able to leave without crossing this one."], "states": {"about": "All of these are r²SCAN+rVV10's, unless a key names another method. An atom's number is its place in the cell, and a bonded neighbour is any atom within about 1.3 times the sum of the covalent radii, which at a saddle can be a mere contact. Energies count from the surface before the step, with any arriving gas far away. An imaginary wavenumber is from DFT's curvature along a direction that the optimiser's model gave, so its size is a lower limit. Stiff vibrations are the harmonic ones above 1300 cm⁻¹, of the atoms around the reacting bonds alone. A slab's gap and edges are those of the whole thin slab at its k-points, surface states and underside included, so they aren't the material's own. Where a molecule has no bound empty level, its LUMO is a state of its box. The dipole is the whole cell's, and is positive where its positive end is on top.", "in_order": [{"state": "the surface before the step", "is": "a minimum", "lengths_Å": {"F97–Hf55": 1.89}, "bonded_neighbours_Å": {"Hf55": "F97 1.89, F72 2.06, F96 2.09, F70 2.15, F94 2.16, O81 1.96", "F97": "Hf55 1.89"}, "bader_charges_e": {"Hf55": 2.81, "F97": -0.69}, "gap_eV": {"r²SCAN+rVV10": 4.34, "HSE06-D3(BJ)": 5.45}, "band_edges_from_the_vacuum_eV": {"r²SCAN+rVV10": {"highest_filled": -7.09, "lowest_empty": -2.74}, "HSE06-D3(BJ)": {"highest_filled": -7.78, "lowest_empty": -2.34}}, "dipole_e_Å": -0.4}, {"state": "the arriving gas", "is": "a molecule of AlC₂H₇", "lengths_Å": {"Al98–H99": 1.59}, "bonded_neighbours_Å": {"Al98": "H99 1.59, C104 1.95, C100 1.95", "H99": "Al98 1.59"}, "bader_charges_e": {"Al98": 2.32, "H99": -0.77}, "homo_lumo_gap_eV": {"r²SCAN+rVV10": 5.52, "HSE06-D3(BJ)": 6.16}}, {"state": "the adsorbed complex", "is": "a minimum off the path, the lowest that was found with the gas whole, which may lie at another site", "energy_eV": -2.01, "lengths_Å": {"Al98–H99": 1.71, "Al98–F82": 1.8, "H99–Hf74": 1.99}, "bonded_neighbours_Å": {"Hf74": "O66 1.95, O51 1.96, O58 2.03, H99 1.99, F72 2.14, F95 2.26", "F82": "Al98 1.80, Hf64 2.10", "Al98": "H99 1.71, F82 1.80, C100 1.94, C104 1.95", "H99": "Al98 1.71, Hf74 1.99"}, "bader_charges_e": {"Hf74": 2.69, "F82": -0.86, "Al98": 2.42, "H99": -0.72, "sum over the atoms from the gas": 0.18}, "gap_eV": {"r²SCAN+rVV10": 3.8, "HSE06-D3(BJ)": 4.81}, "dipole_e_Å": -0.59, "other_bonds_since_the_reactants": "Hf74–H99 and F82–Al98 formed, and Hf74–F77 and Hf74–F82 parted"}, {"state": "the path's start", "is": "a minimum", "energy_eV": -1.38, "lengths_Å": {"H99–Hf55": 2.0, "Al98–F97": 2.9, "Al98–H99": 1.72, "F97–Hf55": 1.9}, "other_bonds_since_the_reactants": "F94–Al98 formed, and Hf55–F94 parted"}, {"state": "the saddle", "is": "a saddle", "energy_eV": -1.08, "lengths_Å": {"H99–Hf55": 1.88, "Al98–F97": 2.08, "Al98–H99": 1.92, "F97–Hf55": 1.99}, "angles_deg": {"Al98–H99–Hf55": 111, "F97–Hf55–H99": 70, "H99–Al98–F97": 67, "Hf55–F97–Al98": 101}, "imaginary_wavenumber_per_cm": 72, "bonded_neighbours_Å": {"Hf55": "H99 1.88, O81 1.94, F97 1.99, F72 2.06, F70 2.12, F96 2.14", "F97": "Hf55 1.99, Al98 2.08", "Al98": "F94 1.82, F97 2.08, H99 1.92, C104 1.95, C100 1.96", "H99": "Hf55 1.88, Al98 1.92"}, "bader_charges_e": {"Hf55": 2.68, "F97": -0.79, "Al98": 2.45, "H99": -0.61}, "gap_eV": {"r²SCAN+rVV10": 3.11, "HSE06-D3(BJ)": 4.12}, "dipole_e_Å": -0.54, "other_bonds_since_the_reactants": "F94–Al98 formed, and Hf55–F94 parted"}, {"state": "the path's end", "is": "a minimum", "energy_eV": -1.5, "lengths_Å": {"H99–Hf55": 1.82, "Al98–F97": 1.8, "Al98–H99": 3.16, "F97–Hf55": 2.08}, "bonded_neighbours_Å": {"Hf55": "H99 1.82, O81 1.92, F97 2.08, F70 2.10, F72 2.10, F96 2.15", "F97": "Al98 1.80, Hf55 2.08", "Al98": "F97 1.80, F94 1.81, C100 1.94, C104 1.95", "H99": "Hf55 1.82"}, "bader_charges_e": {"Hf55": 2.63, "F97": -0.84, "Al98": 2.47, "H99": -0.51}, "gap_eV": {"r²SCAN+rVV10": 3.73, "HSE06-D3(BJ)": 4.77}, "dipole_e_Å": -0.46, "other_bonds_since_the_reactants": "F94–Al98 formed, and Hf55–F94 and Hf79–O81 parted"}, {"state": "the surface after the step", "is": "a minimum", "lengths_Å": {"H99–Hf55": 1.82}, "stiff_vibrations_per_cm": [1751], "bonded_neighbours_Å": {"Hf55": "H99 1.82, O81 1.95, F72 2.05, F96 2.10, F70 2.14, F94 2.16", "H99": "Hf55 1.82"}, "bader_charges_e": {"Hf55": 2.64, "H99": -0.52}, "gap_eV": {"r²SCAN+rVV10": 4.34, "HSE06-D3(BJ)": 5.45}, "band_edges_from_the_vacuum_eV": {"r²SCAN+rVV10": {"highest_filled": -7.0, "lowest_empty": -2.66}, "HSE06-D3(BJ)": {"highest_filled": -7.67, "lowest_empty": -2.22}}, "dipole_e_Å": -0.34}, {"state": "the leaving gas", "is": "a molecule of AlC₂H₆F", "lengths_Å": {"Al98–F97": 1.66}, "bonded_neighbours_Å": {"F97": "Al98 1.66", "Al98": "F97 1.66, C104 1.94, C100 1.94"}, "bader_charges_e": {"F97": -0.89, "Al98": 2.41}, "homo_lumo_gap_eV": {"r²SCAN+rVV10": 6.15, "HSE06-D3(BJ)": 6.69}}]}, "structures": {"about": "Positions in Å of the reacting groups and the atoms that hold them, with the vacuum along +z. The minima and saddles are r²SCAN+rVV10's. The slab is periodic in its plane, so two bonded atoms may be printed a cell apart.", "the path's start": "Hf55 4.69 5.34 16.92; F70 6.83 5.42 16.89; F72 5.31 3.38 16.91; O81 3.36 5.30 15.49; F94 2.96 7.26 17.24; F96 5.48 7.03 15.83; F97 3.52 4.79 18.33; Al98 3.70 7.63 18.89; H99 5.03 6.68 18.36; C100 4.39 9.44 19.04; H101 4.96 9.53 19.96; H102 5.04 9.73 18.22; H103 3.57 10.17 19.09; C104 2.56 6.86 20.26; H105 2.09 7.63 20.87; H106 1.78 6.23 19.84; H107 3.13 6.22 20.94", "the saddle": "Hf55 4.77 5.27 16.83; F70 6.89 5.37 16.85; F72 5.33 3.29 17.05; O81 3.37 5.37 15.50; F94 2.42 7.12 17.43; F96 5.51 6.96 15.75; F97 3.52 4.91 18.33; Al98 3.21 6.84 19.05; H99 4.87 6.66 18.09; C100 3.99 8.56 19.57; H101 4.85 8.44 20.23; H102 4.35 9.13 18.70; H103 3.27 9.19 20.10; C104 1.92 6.08 20.30; H105 1.34 6.87 20.80; H106 1.22 5.40 19.82; H107 2.42 5.51 21.09", "the path's end": "Hf55 4.83 5.36 16.95; F70 6.92 5.31 16.82; F72 5.27 3.31 17.13; O81 3.46 5.60 15.64; F94 1.89 6.84 17.57; F96 5.63 7.05 15.89; F97 3.38 4.78 18.33; Al98 1.95 5.69 18.97; H99 4.87 6.66 18.23; C100 2.47 6.70 20.54; H101 2.69 6.05 21.39; H102 3.36 7.31 20.36; H103 1.67 7.38 20.86; C104 0.41 4.50 18.89; H105 -0.46 4.99 18.45; H106 0.61 3.60 18.30; H107 0.12 4.16 19.89"}, "notes_on_the_results": {"doubts": ["The path's start lies 0.63 eV above the adsorbed complex. No path up to it was converged, so a higher saddle may lie there.", "In the adsorbed complex, from which the barrier counts, the gas is bonded to Hf74 and F82 and not to the reacting site. In r²SCAN+rVV10 0.63 eV of that value is its move from there to the path's start."]}, "run_times": ["search for a molecule's low forms with the learned potential OrbMol-v2, 2 runs (10 atoms): 14 to 18 s each on 8 vCPUs (AMD EPYC, Intel Xeon).", "search for the step's paths with the learned potential PET-MAD and D3(BJ) (107 atoms): 3,697 s on 16 vCPUs (AMD EPYC).", "r²SCAN+rVV10 relaxation, with the learned potential PET-MAD choosing the steps, 15 runs (97 to 107 atoms): 52 to 209 s each on 16 vCPUs (AMD EPYC, AMD EPYC 9755, Intel Xeon, Intel Xeon 6975P-C).", "r²SCAN+rVV10 single point, with a search for lower electronic states, 23 runs (97 to 107 atoms): 106 to 302 s each on 16 vCPUs (AMD EPYC, AMD EPYC 9755, Intel Xeon).", "r²SCAN+rVV10 relaxation of a molecule in the DFT code, with the learned potential PET-MAD choosing the steps, 3 runs (10 atoms): 21 to 34 s each on 8 vCPUs (AMD EPYC).", "r²SCAN+rVV10 single point of a molecule in the DFT code, with a search for lower electronic states, 5 runs (10 atoms): 26 to 62 s each on 8 vCPUs (AMD EPYC).", "r²SCAN+rVV10 search for saddles and their ends in the DFT code, with the learned potential PET-MAD choosing the steps, 2 runs (107 atoms): 1,643 to 1,730 s each on 16 vCPUs (AMD EPYC, Intel Xeon 6975P-C).", "rev-vdW-DF2 single point of a molecule in the DFT code, with a search for lower electronic states, 4 runs (10 atoms): 22 to 37 s each on 8 vCPUs (AMD EPYC).", "RPBE single point of a molecule in the DFT code, with a search for lower electronic states, 4 runs (10 atoms): 12 to 32 s each on 8 vCPUs (AMD EPYC, Intel Xeon).", "HSE06-D3(BJ) single point of a molecule in the DFT code, with a search for lower electronic states, 4 runs (10 atoms): 26 to 55 s each on 8 vCPUs (AMD EPYC, Intel Xeon).", "ωB97M-V single point of a molecule in the DFT code, with a search for lower electronic states, 3 runs (10 atoms): 65 to 128 s each on 8 vCPUs (AMD EPYC).", "rev-vdW-DF2 single point, with a search for lower electronic states, 3 runs (97 atoms): 85 to 135 s each on 16 vCPUs (AMD EPYC, AMD EPYC 9755).", "RPBE single point, with a search for lower electronic states, 3 runs (97 atoms): 62 to 106 s each on 16 vCPUs (AMD EPYC, AMD EPYC 9755).", "HSE06-D3(BJ) single point, with a search for lower electronic states, 3 runs (97 atoms): 20 s each on one H100.", "ωB97M-V single point, with a search for lower electronic states, 3 runs (97 atoms): 49 to 56 s each on one H100.", "rev-vdW-DF2 single points on 5 structures in the DFT code, with a search for lower electronic states (107 atoms): 293 s on 16 vCPUs (AMD EPYC).", "RPBE single points on 5 structures in the DFT code, with a search for lower electronic states (107 atoms): 242 s on 16 vCPUs (AMD EPYC).", "HSE06-D3(BJ) single points on 5 structures in the DFT code, with a search for lower electronic states (107 atoms): 94 s on one H200.", "ωB97M-V single points on 5 structures in the DFT code, with a search for lower electronic states (107 atoms): 208 s on one H200.", "r²SCAN+rVV10 force constants by finite differences in the DFT code, 8 runs (97 to 107 atoms): 406 to 1,623 s each on 16 vCPUs (AMD EPYC, Intel Xeon).", "r²SCAN+rVV10 force constants by finite differences in the DFT code, 2 runs (10 atoms): 249 to 298 s each on 8 vCPUs (AMD EPYC).", "search for bound states with the learned potential PET-MAD and D3(BJ) (107 atoms): 262 s on 16 vCPUs (Intel Xeon).", "rev-vdW-DF2 single points on 2 structures in the DFT code, with a search for lower electronic states (107 atoms): 250 s on 16 vCPUs (AMD EPYC 9755).", "RPBE single points on 2 structures in the DFT code, with a search for lower electronic states (107 atoms): 217 s on 16 vCPUs (AMD EPYC 9755).", "HSE06-D3(BJ) single points on 2 structures in the DFT code, with a search for lower electronic states (107 atoms): 42 s on one H100.", "ωB97M-V single points on 2 structures in the DFT code, with a search for lower electronic states (107 atoms): 89 s on one H100.", "search for low forms with the learned potential PET-MAD and D3(BJ), 2 runs (92 to 97 atoms): 1,604 to 3,118 s each on 16 vCPUs (AMD EPYC).", "search for low forms with the learned potential PET-MAD and D3(BJ), 2 runs (92 to 97 atoms): 1,340 to 1,864 s each on 32 vCPUs (AMD EPYC, Intel Xeon).", "r²SCAN+rVV10 relaxation of a molecule in the DFT code, with the learned potential OrbMol-v2 choosing the steps, 2 runs (10 atoms): 28 to 42 s each on 16 vCPUs (AMD EPYC).", "a run of the DFT code that needed more memory (10 atoms): 49 s on 8 vCPUs (AMD EPYC).", "ωB97M-V single point of a molecule in the DFT code, with a search for lower electronic states (10 atoms): 19 s on one H200."]}